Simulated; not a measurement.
{"formula": "Ti3Al0.75In0.25C", "space_group": "Pm-3m", "property": "random alloy", "of": {"alloy": "Ti3Al1-xInxC", "x": 0.25}, "method": {"name": "r²SCAN on a special quasirandom cell of 80 atoms, at 0 K and without the entropy of mixing", "program": "The DFT code, and icet 4.0 for the arrangement", "known_error": "We have no test on such alloys, and in our tests on eight alloys of two metals, the mixing energy missed the measured or fitted one by 17 meV per atom on average, and by 48 in Cu–Au."}, "notes": ["In our tests two codes' mixing energies differed by up to 1.3 meV per atom, which here would be 0.03 eV in the interaction parameter.", "Neither end member was found to have moments, and the cell was calculated without spin.", "The cell holds only 4 In atoms, so it is a rough stand-in for a random alloy.", "The distances are means over each shared site's 12 nearest atoms.", "Our list of phases has no other structure of this formula, so none was compared."], "values": {"mixing_energy_meV_per_atom": -1.7, "interaction_parameter_eV_per_shared_site": -0.046, "formation_energy_eV_per_atom": -0.662, "density_g_per_cm3": 4.64, "volume_Å3_per_atom": 14.64, "volume_above_vegards_law_percent": 0.0, "mean_nearest_neighbour_distances_Å": {"Ti–Al": 2.94, "Ti–In": 3.0}}, "structure": {"cell": {"a": 4.183}, "sites": [["Ti", "3c", 0, 0.5, 0.5], [{"Al": 0.75, "In": 0.25}, "1a", 0, 0, 0], ["C", "1b", 0.5, 0.5, 0.5]], "relaxed_in": "r²SCAN", "starting_structure": "one between the relaxed Ti3AlC and Ti3InC, both begun in the structure of Ti3AlC, which is a calculated one from the Materials Project"}, "ground_state": {"method": "r²SCAN", "program": "dft", "energy_above_hull_meV_per_atom": 0}, "notes_on_the_results": {"notes": ["The mixing energy takes the end members on the cell's own k-points, and would be −1.7 meV per atom with them on their usual meshes. In our tests on small cells of metals, the k-points left errors of up to 4 meV per atom in the mixing energy.", "The structure is the supercell's average, in Ti3AlC's symmetry, and the atoms lie up to 0.07 Å from its sites. A learned potential took the relaxation's first steps, and DFT finished it.", "The formation energy is relative to ω-Ti (lower in r²SCAN than its usual form), fcc Al, tetragonal In and graphite."]}, "run_times": {"this_property": ["r²SCAN single point, 24 runs: from 3 s (5 atoms, 500 k-points, spin-polarised, light settings) to 22 s (10 atoms, 216 k-points, spin-polarised, light settings) on 4 vCPUs, summing to 3.0 min.", "r²SCAN single point (80 atoms, 108 k-points): 6.4 min on 16 vCPUs (AMD EPYC).", "r²SCAN relaxation, 3 runs (5 atoms, 500 k-points, 4 steps): from 6 s to 10 s (spin-polarised) on 4 vCPUs (AMD EPYC), summing to 25 s.", "r²SCAN relaxation (80 atoms, 60 k-points, 4 steps): 5.4 min on 16 vCPUs (AMD EPYC).", "r²SCAN single point with band energies, 2 runs (5 atoms, bands at 118 k-points): 6 s (686 k-points) and 7 s (9×9×9 k-mesh) on 4 vCPUs (AMD EPYC).", "The learned potential PET-MAD, first guess at the structure, which DFT may not use (5 atoms): 13 s on 4 vCPUs (AMD EPYC).", "The learned potential PET-MAD, relaxations of the shaken end members, with the choice of their supercell (80 atoms): 55 s on 4 vCPUs (AMD EPYC).", "icet and the learned potential PET-MAD, search for a special quasirandom structure, and its relaxation to start DFT from (80 atoms): 45 s on 4 vCPUs (AMD EPYC).", "Together these used 3.5 vCPU-hours.", "Its runs, timed or not, include those on its pure end members."]}}